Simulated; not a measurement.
{"material": "amorphous SiO₂/largely crystalline HfO₂ with an oxide layer of 75% P and 25% In", "family": "dipole layers between amorphous silica and largely crystalline hafnia", "design": {"dopant": "P", "codopant": "In", "share": 25}, "added_cations_1e14_per_cm2": {"In": 1.81, "P": 5.44}, "method": "Learned potentials made this structure. NEP89 quenched the two films, and PET-MAD relaxed them, and then, with every mass set to 25 u, melted the middle of the stack at 5000 K, held it at 3200 K for 4.5 ps, cooled it to 1400 K in 9 ps and then to 100 K, and relaxed it. r²SCAN at 500 eV (PAW, Γ point, dipole correction) then relaxed it for up to 12 steps, towards 0.12 eV/Å. Atoms tagged 0 stayed where the potentials put them, and those tagged 2 moved as one body. The undoped stacks' and crystalline oxides' values were calculated beforehand in the DFT code, with the same PAW files. A threshold shift is the vacuum step of a blank, which is the same stack with a layer of HfO₂, less this stack's. In trials with P alone, no chain of bonds joined the silica to the hafnia in 3 of 16 cells. The shift of such a cell is that of two separate faces with the oxide between them, and not of a bonded gate stack.", "check_against_measurements": "This method missed its check: for six elements, differences between mean shifts were 0.32 V off, where 0.25 was allowed and predicting no change gives 0.44. That supports a large change's direction, and not its size. The other quantities are unchecked. No measured shift was compared for In. No measured shift was compared for P.", "limits": "There is no silicon channel, gate metal or fixed charge, and the layer was put at the interface by hand. The potentials have no explicit long-range electrostatics. PET-MAD's energies favour large dipoles more than r²SCAN's do, so it probably exaggerates differences between layers. The slab's free faces can set its gap. The melt's height is fixed by an assumed volume for each oxide, which the added thickness mostly repeats.", "note": "This is one small glass. Its step scatters from glass to glass by 0.6 to 1.2 V, depending on the layer, so only the mean of many is a prediction. A state's shares are as the DFT code divides it among the atoms, and another division would give other shares.", "zero_of_the_shifts": "The blank only adds HfO₂ to HfO₂, which should shift nothing, yet its vacuum step lies 0.26 ± 0.05 V from that of the stack with no layer, for an unknown cause. So the zero of these shifts is unsure by about that much, and those from the blank were mostly more negative than the measured ones.", "threshold_shift_of_all_cells_V": {"mean": -0.354, "standard_error": 0.098, "cells": 124, "mean_from_the_stack_with_no_layer": -0.081}, "r2SCAN": {"vacuum_step_hafnia_less_silica_eV": -1.423, "slab_gap_eV": 4.341, "highest_filled_state_shares": {"Si": 0.03, "O": 0.95, "Hf": 0.0, "In": 0.01, "P": 0.0}, "lowest_empty_state_shares": {"Si": 0.01, "O": 0.43, "Hf": 0.51, "In": 0.04, "P": 0.01}, "threshold_shift_V": 0.157, "largest_force_left_eV_per_angstrom": 0.102, "dopants": {"In": {"effective_coordination_number": 4.48, "oxygen_bond_angstrom": 2.109, "share_of_its_oxygens_on_Si": 0.4, "share_of_its_oxygens_on_Hf": 0.3}, "P": {"effective_coordination_number": 3.92, "oxygen_bond_angstrom": 1.535, "share_of_its_oxygens_on_Si": 0.13, "share_of_its_oxygens_on_Hf": 0.65}}, "Si_O_Si_bridges": 45, "oxygens_on_one_Si": 6, "O_O_bonds": 0}, "structure_from_the_learned_potentials": {"cell_angstrom": [10.5, 10.5, 30.0], "elements": "Si O Si O O O O O O Si O O Si O O O Si O O O Si O O O Si O O O O O Si O Si Si Si Si Si Si O O O O O Si Si O O O Si O O Si O Si Si O O Si O Si O O O O Si O O O O O Si O O O O Hf O O O O Hf O O Hf O Hf Hf O O O O O Hf O Hf O Hf O Hf Hf Hf O Hf O Hf O Hf O Hf O O Hf O O Hf O Hf O O O O O O Hf Hf Hf Hf O O O O Hf O O O O O O O O O Hf O O O O O O O O O O O O O O O O In O P P P P O In O P P O", "tags": "11010110011110111000000011111010111100011100100100101001100110111001000112222112122212121111211211121212221122211211221112111221122222221111221211111111111111111111111111", "positions_angstrom": [[10.118, 3.687, 12.716], [1.564, 1.261, 11.835], [9.562, 9.841, 6.546], [0.129, 6.764, 11.508], [8.583, 8.67, 5.938], [1.182, 3.736, 12.322], [5.005, 0.972, 10.97], [3.155, 3.699, 8.101], [9.185, 4.072, 5.841], [4.27, 6.393, 11.209], [5.498, 9.214, 12.287], [3.581, 9.461, 10.518], [7.052, 7.606, 9.79], [2.905, 9.26, 7.834], [1.709, 7.856, 9.711], [5.917, 3.224, 10.239], [2.442, 9.272, 9.37], [1.441, 1.63, 7.537], [7.373, 2.01, 6.021], [2.531, 6.176, 7.551], [7.741, 3.559, 6.472], [5.068, 5.57, 7.831], [2.299, 7.861, 5.611], [6.284, 1.317, 8.292], [4.324, 10.232, 11.761], [1.33, 2.941, 9.836], [9.722, 0.156, 11.172], [4.714, 5.726, 12.622], [7.428, 0.557, 12.257], [8.574, 0.166, 7.563], [7.055, 9.505, 12.074], [7.752, 3.458, 8.128], [1.45, 7.667, 11.301], [6.982, 2.512, 9.226], [5.04, 2.526, 11.462], [8.666, 1.309, 11.545], [7.122, 0.737, 7.036], [2.515, 6.272, 5.934], [0.587, 4.054, 7.557], [1.149, 9.118, 11.98], [5.532, 2.651, 12.983], [3.586, 5.55, 9.978], [2.121, 0.061, 5.633], [1.067, 1.28, 5.968], [9.137, 6.146, 11.497], [4.037, 5.784, 5.457], [10.129, 0.573, 5.634], [1.328, 10.408, 9.656], [3.575, 5.255, 8.385], [0.416, 9.106, 7.058], [5.584, 7.092, 10.386], [7.108, 8.424, 6.637], [9.294, 4.562, 11.638], [5.492, 5.781, 6.271], [1.964, 9.177, 6.508], [7.464, 8.945, 10.624], [3.672, 0.241, 13.137], [1.657, 3.068, 8.273], [7.347, 8.009, 8.197], [1.958, 2.743, 11.313], [8.2, 6.519, 10.238], [6.373, 9.893, 6.478], [2.876, 7.124, 11.884], [3.511, 3.076, 11.344], [0.809, 10.497, 11.191], [0.985, 2.749, 5.259], [1.237, 5.369, 5.386], [8.182, 2.001, 10.187], [6.233, 7.219, 6.005], [6.572, 4.59, 5.944], [0.334, 4.105, 5.956], [8.386, 6.492, 12.917], [4.914, 9.886, 15.942], [2.362, 8.178, 22.921], [0.599, 3.244, 24.736], [4.111, 7.064, 23.207], [5.856, 5.658, 22.722], [0.67, 1.232, 21.144], [4.055, 1.651, 21.051], [7.615, 0.438, 24.673], [6.484, 10.421, 17.31], [4.107, 3.248, 24.734], [0.605, 0.435, 24.678], [4.104, 1.813, 23.209], [3.31, 8.202, 14.909], [0.611, 7.061, 23.214], [9.555, 5.284, 20.688], [7.603, 3.247, 24.732], [8.836, 2.923, 17.107], [7.755, 4.566, 19.703], [4.09, 9.708, 20.804], [2.467, 1.285, 18.672], [9.353, 4.397, 24.309], [9.845, 2.113, 19.214], [5.996, 5.555, 20.555], [2.349, 0.401, 22.724], [9.338, 0.651, 20.556], [3.944, 4.13, 18.14], [5.362, 2.875, 17.241], [2.353, 4.396, 24.309], [2.433, 0.464, 20.493], [5.855, 2.929, 22.914], [3.996, 8.266, 19.432], [4.103, 5.688, 24.675], [0.601, 1.811, 23.207], [4.117, 8.496, 24.736], [0.238, 7.97, 19.269], [0.57, 6.882, 21.018], [5.856, 4.398, 24.303], [7.61, 8.497, 24.734], [5.861, 8.181, 22.912], [5.632, 0.552, 20.49], [0.786, 4.285, 20.668], [9.354, 5.657, 22.728], [2.549, 5.237, 20.711], [7.769, 9.138, 16.474], [9.364, 9.649, 24.305], [9.364, 8.179, 22.92], [4.304, 4.407, 20.786], [3.539, 8.501, 17.44], [1.993, 9.001, 19.616], [0.616, 8.494, 24.741], [3.804, 2.252, 16.02], [2.011, 1.557, 16.805], [8.424, 4.882, 17.686], [7.606, 1.813, 23.203], [5.864, 9.646, 24.304], [7.568, 6.676, 21.145], [9.755, 6.141, 18.946], [5.858, 0.404, 22.722], [7.602, 5.69, 24.681], [7.611, 7.064, 23.208], [4.107, 0.438, 24.677], [2.352, 2.925, 22.924], [9.359, 0.404, 22.717], [2.347, 5.653, 22.726], [5.759, 9.448, 18.998], [5.694, 1.501, 18.647], [4.122, 6.948, 21.024], [9.574, 9.304, 20.002], [0.605, 5.686, 24.686], [2.362, 9.646, 24.309], [7.5, 1.311, 21.036], [9.353, 2.931, 22.915], [9.387, 2.258, 12.632], [6.516, 7.035, 14.562], [10.081, 4.199, 14.256], [8.269, 0.646, 18.16], [6.332, 1.499, 16.036], [7.907, 6.781, 17.168], [10.185, 5.2, 16.469], [6.609, 4.34, 17.117], [7.867, 8.833, 13.325], [1.673, 5.494, 14.84], [2.443, 10.252, 16.027], [4.018, 5.95, 16.437], [1.218, 3.278, 15.975], [10.499, 1.028, 17.035], [3.632, 6.253, 14.313], [2.751, 6.216, 18.768], [3.97, 5.64, 17.899], [7.802, 7.429, 13.994], [8.696, 7.934, 16.584], [9.366, 1.696, 17.808], [10.001, 8.246, 17.294], [4.883, 1.311, 14.424], [9.003, 7.544, 15.061], [0.601, 4.574, 15.423], [3.536, 9.155, 16.058], [5.165, 6.338, 18.708]]}, "structure_after_r2SCAN": {"cell_angstrom": [10.5, 10.5, 30.0], "elements": "Si O Si O O O O O O Si O O Si O O O Si O O O Si O O O Si O O O O O Si O Si Si Si Si Si Si O O O O O Si Si O O O Si O O Si O Si Si O O Si O Si O O O O Si O O O O O Si O O O O Hf O O O O Hf O O Hf O Hf Hf O O O O O Hf O Hf O Hf O Hf Hf Hf O Hf O Hf O Hf O Hf O O Hf O O Hf O Hf O O O O O O Hf Hf Hf Hf O O O O Hf O O O O O O O O O Hf O O O O O O O O O O O O O O O O In O P P P P O In O P P O", "tags": "11010110011110111000000011111010111100011100100100101001100110111001000112222112122212121111211211121212221122211211221112111221122222221111221211111111111111111111111111", "positions_angstrom": [[10.109, 3.718, 12.622], [1.55, 1.218, 11.784], [9.562, 9.841, 6.546], [0.145, 6.746, 11.476], [8.583, 8.67, 5.938], [1.187, 3.674, 12.3], [5.1, 1.027, 10.849], [3.155, 3.699, 8.101], [9.185, 4.072, 5.841], [4.31, 6.429, 11.123], [5.457, 9.25, 12.211], [3.54, 9.571, 10.471], [7.056, 7.644, 9.76], [2.905, 9.26, 7.834], [1.746, 7.842, 9.708], [5.836, 3.33, 10.06], [2.4, 9.288, 9.353], [1.441, 1.63, 7.537], [7.373, 2.01, 6.021], [2.531, 6.176, 7.551], [7.741, 3.559, 6.472], [5.068, 5.57, 7.831], [2.299, 7.861, 5.611], [6.284, 1.317, 8.292], [4.351, 10.333, 11.66], [1.302, 2.923, 9.822], [9.666, 0.195, 11.215], [4.83, 5.753, 12.48], [7.397, 0.547, 12.34], [8.574, 0.166, 7.563], [7.022, 9.511, 12.028], [7.752, 3.458, 8.128], [1.463, 7.655, 11.292], [6.954, 2.529, 9.198], [5.058, 2.601, 11.31], [8.602, 1.339, 11.596], [7.122, 0.737, 7.036], [2.515, 6.272, 5.934], [0.587, 4.054, 7.557], [1.108, 9.098, 11.954], [5.699, 2.814, 12.756], [3.57, 5.563, 9.963], [2.121, 0.061, 5.633], [1.067, 1.28, 5.968], [9.161, 6.118, 11.398], [4.037, 5.784, 5.457], [10.129, 0.573, 5.634], [1.212, 10.352, 9.62], [3.575, 5.255, 8.385], [0.416, 9.106, 7.058], [5.565, 7.162, 10.286], [7.108, 8.424, 6.637], [9.356, 4.532, 11.444], [5.492, 5.781, 6.271], [1.964, 9.177, 6.508], [7.436, 9.009, 10.561], [3.748, 0.452, 13.005], [1.657, 3.068, 8.273], [7.347, 8.009, 8.197], [1.952, 2.698, 11.282], [8.214, 6.566, 10.181], [6.373, 9.893, 6.478], [2.92, 7.149, 11.862], [3.498, 3.045, 11.288], [0.744, 10.475, 11.169], [0.985, 2.749, 5.259], [1.237, 5.369, 5.386], [8.072, 2.014, 10.249], [6.233, 7.219, 6.005], [6.572, 4.59, 5.944], [0.334, 4.105, 5.956], [8.354, 6.383, 12.799], [5.166, 10.073, 15.574], [2.661, 8.312, 22.517], [0.898, 3.379, 24.332], [4.41, 7.199, 22.803], [6.155, 5.792, 22.318], [0.959, 1.375, 20.738], [4.346, 1.784, 20.653], [7.914, 0.572, 24.268], [6.758, 10.592, 16.961], [4.406, 3.383, 24.33], [0.904, 0.57, 24.274], [4.403, 1.948, 22.805], [3.528, 8.386, 14.572], [0.91, 7.196, 22.81], [9.874, 5.394, 20.312], [7.901, 3.382, 24.328], [9.037, 3.086, 16.745], [8.057, 4.679, 19.368], [4.377, 9.845, 20.427], [2.707, 1.463, 18.293], [9.652, 4.532, 23.905], [10.145, 2.285, 18.807], [6.272, 5.71, 20.179], [2.648, 0.536, 22.32], [9.633, 0.794, 20.136], [4.15, 4.282, 17.842], [5.592, 3.044, 16.925], [2.651, 4.531, 23.905], [2.716, 0.603, 20.1], [6.153, 3.063, 22.51], [4.286, 8.42, 19.056], [4.402, 5.823, 24.271], [0.899, 1.945, 22.803], [4.416, 8.631, 24.332], [0.551, 8.092, 18.89], [0.885, 7.005, 20.636], [6.154, 4.533, 23.899], [7.909, 8.632, 24.33], [6.16, 8.316, 22.508], [5.925, 0.682, 20.117], [1.096, 4.398, 20.279], [9.652, 5.792, 22.324], [2.842, 5.353, 20.327], [8.037, 9.299, 16.129], [9.662, 9.784, 23.901], [9.663, 8.313, 22.516], [4.609, 4.543, 20.434], [3.84, 8.659, 17.074], [2.287, 9.158, 19.228], [0.914, 8.628, 24.337], [4.029, 2.442, 15.721], [2.233, 1.742, 16.442], [8.635, 5.04, 17.377], [7.905, 1.948, 22.799], [6.162, 9.781, 23.9], [7.835, 6.835, 20.746], [10.041, 6.286, 18.606], [6.157, 0.539, 22.318], [7.9, 5.824, 24.277], [7.909, 7.199, 22.804], [4.406, 0.572, 24.273], [2.651, 3.06, 22.52], [9.658, 0.538, 22.313], [2.646, 5.787, 22.322], [6.06, 9.597, 18.629], [5.964, 1.656, 18.298], [4.436, 7.084, 20.637], [9.905, 9.444, 19.615], [0.904, 5.82, 24.282], [2.661, 9.781, 23.905], [7.803, 1.444, 20.644], [9.652, 3.066, 22.511], [9.322, 2.316, 12.657], [6.589, 6.991, 14.519], [10.1, 4.392, 14.096], [8.545, 0.804, 17.816], [6.595, 1.693, 15.726], [8.107, 6.996, 17.031], [10.415, 5.384, 16.262], [6.813, 4.528, 16.82], [7.87, 8.748, 13.179], [1.738, 5.705, 14.494], [2.69, 10.425, 15.726], [4.165, 6.05, 16.109], [1.427, 3.48, 15.633], [10.721, 1.204, 16.608], [3.722, 6.397, 14.083], [2.979, 6.396, 18.426], [4.186, 5.785, 17.571], [7.843, 7.36, 13.87], [8.911, 8.065, 16.321], [9.618, 1.869, 17.42], [10.261, 8.38, 16.934], [5.124, 1.455, 14.171], [9.121, 7.512, 14.832], [0.741, 4.761, 15.148], [3.785, 9.338, 15.709], [5.399, 6.491, 18.317]]}, "run_times": ["melt and quench of 2 cells with the learned potential PET-MAD, 64 runs (170 atoms): 2,141 to 4,055 s each on 4 vCPUs (AMD EPYC, Intel Xeon).", "r²SCAN relaxation, 128 runs (170 atoms): 120 to 1,456 s each on 16 vCPUs (AMD EPYC, Intel Xeon).", "HSE06 single point, 4 runs (170 atoms): 403 to 1,291 s each on 16 vCPUs (AMD EPYC, Intel Xeon)."]}